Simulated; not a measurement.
{"formula": "BaMg2AgZn", "space_group": "I4mm", "property": "relaxed structure and formation energy", "method": {"name": "r²SCAN", "program": "dft", "known_error": "On alloys and other crystals with few anions or none in our tests, it missed measured formation enthalpies by 0.05 eV per atom and volumes by 1.5% on average. Its competing phases and elements may have used any of our builds. Put on one zero, their energies agreed within 0.13 meV per atom in nine of ten, but about one magnetic run in fifty ended in another state."}, "notes": ["A learned potential took the relaxation's first steps, and DFT finished it. No distortion of lower symmetry was looked for, except any that an order of spins or orbitals brings, so the crystal may be unstable against one.", "The hull is built from a list of measured and predicted phases of these elements, in the same method. Most of those were relaxed by a learned potential and then loosely by DFT, which in a few left the potential's cell as it was.", "In our tests the cohesive energies of 22 transition metals missed by 0.4 eV per atom on average, and a compound carries its elements' errors in proportion.", "The states at the Fermi level are averaged over about 0.1 eV.", "The formation energy is relative to bcc Ba, hcp Mg, fcc Ag and hcp Zn.", "Our list of phases has no other structure of this formula, so none was compared."], "values": {"formation_energy_eV_per_atom": -0.18, "energy_above_hull_meV_per_atom": 27, "cohesive_energy_eV_per_atom": 2.14, "band_gap_eV": 0.0, "states_at_fermi_level_per_eV_per_atom": 0.69, "unenhanced_sommerfeld_coefficient_mJ_per_K2_per_mol_of_atoms": 1.62, "density_g_per_cm3": 4.54, "volume_Å3_per_atom": 26.29, "magnetic_order": "none", "dimensions_of_bonding": 3, "is_polar": true, "nearest_neighbours_Å": {"Ag–Zn": 2.8, "Mg–Zn": 2.86, "Ba–Zn": 3.52}, "neighbours": {"Ba": "4 Zn at 3.52 Å, 4 Ag at 3.53 Å and 8 Mg (4 at 3.86 and 4 at 3.90 Å)", "Mg": "2 Zn at 2.86 Å, 2 Ag at 2.88 Å, 4 Mg at 3.24 Å and 4 Ba (2 at 3.86 and 2 at 3.90 Å) [distorted cuboctahedron]", "Ag": "1 Zn at 2.80 Å, 4 Mg at 2.88 Å and 4 Ba at 3.53 Å", "Zn": "1 Ag at 2.80 Å, 4 Mg at 2.86 Å and 4 Ba at 3.52 Å"}, "lowest_mixture_of_other_formulas": [{"formula": "BaMg2Ag", "space_group": "Cmcm", "share_of_atoms": 0.48, "formation_energy_eV_per_atom": -0.19, "structure_is_from": "Alexandria"}, {"formula": "BaMg4Ag2", "space_group": "P4_2/mnm", "share_of_atoms": 0.28, "formation_energy_eV_per_atom": -0.191, "structure_is_from": "Alexandria"}, {"formula": "BaZn5", "space_group": "Cmcm", "share_of_atoms": 0.24, "formation_energy_eV_per_atom": -0.26, "structure_is_from": "the Materials Project"}], "energy_above_that_mixture_meV_per_atom": 27}, "structure": {"cell": {"a": 4.58, "c": 12.534}, "sites": [["Ba", "2a", 0, 0, 0], ["Mg", "4b", 0, 0.5, 0.2478], ["Ag", "2a", 0, 0, 0.3871], ["Zn", "2a", 0, 0, 0.6105]], "relaxed_in": "r²SCAN", "before_relaxation": {"source": "a calculated one from the Open Quantum Materials Database", "space_group": "I4mm", "cell": {"a": 4.597, "c": 12.648}, "sites": [["Ba", "2a", 0, 0, 0], ["Mg", "4b", 0, 0.5, 0.2474], ["Ag", "2a", 0, 0, 0.3847], ["Zn", "2a", 0, 0, 0.6103]]}}, "notes_on_the_results": {"notes": ["No lower state came from starting with parallel spins. The first, coarse run had moments, which died in the relaxation."]}, "run_times": {"relaxation_and_ground_state": ["The learned potential PET-MAD, first guess at the structure, which DFT may not use (5 atoms): 10 s on 4 vCPUs (AMD EPYC).", "r²SCAN single point, 5 runs (5 atoms): from 8 s (243 k-points, light settings) to 13 s (243 k-points, spin-polarised, light settings) on 4 vCPUs (AMD EPYC), summing to 57 s.", "r²SCAN relaxation, 2 runs (5 atoms, 288 k-points, spin-polarised, 4 steps): 23 to 27 s each on 4 vCPUs (AMD EPYC).", "r²SCAN single point with band energies (5 atoms, 400 k-points, bands at 153 k-points): 15 s on 4 vCPUs (AMD EPYC).", "Together these used 8.8 vCPU-minutes."]}}